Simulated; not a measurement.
{"formula": "NbO(AsO4)", "space_group": "P4/n", "property": "Seebeck coefficient against doping and temperature", "of": {"carriers": "holes"}, "method": {"name": "Boltzmann equation at a constant relaxation time, on r²SCAN's bands with spin–orbit coupling", "program": "The DFT code and BoltzTraP2 26.3.1", "known_error": "In our only tests with gaps over 1 eV in r²SCAN, on three oxides and TiCoSb, whose gaps reach 2.2 eV, it fell short of all 14 measured coefficients, typically by a third."}, "notes": ["BoltzTraP2 interpolated the bands from 165 k-points that symmetry leaves distinct, and misses further points near the edges by about 1 meV.", "Each mass is that of one parabolic band with as many holes and the same conductivity or Seebeck coefficient.", "The values without an axis are for grains of all orientations side by side.", "While one sign of carrier conducts, the coefficient depends on how the relaxation time changes with energy, and not on its length. The second set of values has scattering in proportion to the density of states, which in doped crystals missed measurements by more, nearly always falling short, and sometimes had the wrong sign.", "Doping only moves the Fermi level in the static crystal's bands, which is crude at 10²¹ per cm³. Phonon drag and polarons are left out, and whether the crystal can be so doped or so heated isn't calculated.", "The remaining notes are on the crystal's structure and ground state.", "In a wide-gap oxide of Ti, V, Nb, Ta, Mo or W, the gap in r²SCAN is typically 0 to 15% below the measured edge of absorption, by our tests."], "caution": "Some of these results are doubtful; see the notes after them.", "values": {"net_doping_per_cm3": [1e+18, 1e+19, 1e+20, 1e+21], "seebeck_coefficient_microvolt_per_K": {"300 K": [765, 566, 369, 176], "600 K": [830, 631, 433, 236], "900 K": [863, 665, 466, 268]}, "seebeck_coefficient_with_scattering_by_density_of_states_microvolt_per_K": {"300 K": [731, 533, 337, 157], "600 K": [808, 610, 412, 217], "900 K": [843, 644, 446, 248]}, "seebeck_coefficient_by_axis_microvolt_per_K": {"a": {"300 K": [749, 551, 353, 161], "600 K": [814, 615, 417, 220], "900 K": [848, 650, 452, 254]}, "c": {"300 K": [776, 577, 380, 186], "600 K": [839, 640, 442, 244], "900 K": [870, 672, 474, 275]}}, "conductivity_over_relaxation_time_1e18_per_ohm_m_s": {"300 K": [0.0091, 0.091, 0.91, 8.8], "600 K": [0.0082, 0.082, 0.82, 8.0], "900 K": [0.0073, 0.073, 0.73, 7.2]}, "conductivity_over_relaxation_time_by_axis_1e18_per_ohm_m_s": {"a": {"300 K": [0.0057, 0.057, 0.56, 5.1], "600 K": [0.0045, 0.045, 0.44, 4.2], "900 K": [0.0037, 0.037, 0.37, 3.6]}, "c": {"300 K": [0.016, 0.16, 1.6, 16], "600 K": [0.016, 0.16, 1.6, 16], "900 K": [0.015, 0.15, 1.5, 14]}}, "fermi_level_below_the_valence_band_top_eV": {"300 K": [-0.17, -0.11, -0.05, 0.02], "600 K": [-0.39, -0.27, -0.15, -0.02], "900 K": [-0.62, -0.44, -0.26, -0.08]}, "conductivity_mass_in_electron_masses": {"300 K": [3.1, 3.1, 3.1, 3.2], "600 K": [3.4, 3.4, 3.4, 3.5], "900 K": [3.8, 3.8, 3.9, 3.9]}, "seebeck_mass_in_electron_masses": {"300 K": [8.2, 8.2, 8.1, 7.8], "600 K": [6.8, 6.8, 6.7, 6.5], "900 K": [5.8, 5.8, 5.8, 5.7]}, "highest_power_factor_over_relaxation_time_1e10_W_per_m_K2_s": {"300 K": 27, "600 K": 44, "900 K": 51}, "doping_at_that_power_factor_per_cm3": {"300 K": 1e+21, "600 K": 1e+21, "900 K": 1e+21}, "seebeck_coefficient_at_that_power_factor_microvolt_per_K": {"300 K": 176, "600 K": 236, "900 K": 268}, "gap_of_these_bands_eV": 3.66}, "structure": {"origin_choice": 2, "cell": {"a": 6.569, "c": 4.083}, "sites": [["Nb", "2c", 0.25, 0.25, 0.2932], ["As", "2a", 0.25, 0.75, 0], ["O", "2c", 0.25, 0.25, 0.7257], ["O", "8g", 0.0464, 0.6974, 0.7675]], "relaxed_in": "r²SCAN", "starting_structure": "a calculated one, made by putting other elements into a structure from the Materials Project or the Crystallography Open Database and relaxing it with the learned potential PET-OMat"}, "ground_state": {"method": "r²SCAN", "program": "dft", "energy_above_hull_meV_per_atom": 0, "magnetic_order": "none"}, "notes_on_the_results": {"notes": ["The bands have a gap of 3.66 eV, against a gap of 3.66 eV without spin–orbit coupling.", "Within 0.3 eV of their top, the valence bands have maxima at R (2 valleys, shared by 2 bands) and at Z (one valley, shared by 2 bands, 0.05 eV lower). Valleys with a barrier of under 15 meV between them count as one.", "The highest power factor is sought among the dopings of 10¹⁷ to 10²¹ per cm³ that give the coefficient the carriers' own sign, and leave the Fermi level within 0.5 eV of the gap. At 300, 600 and 900 K it is still rising at one of those limits."]}, "run_times": {"this_property": ["r²SCAN+SOC single point with band energies, 3 runs (14 atoms, 48 k-points): from 8 s (bands at 36 k-points) to 31 s (bands at 126 k-points) on 16 vCPUs, summing to 52 s.", "BoltzTraP2, band interpolation and Boltzmann transport (14 atoms, 17 bands, 165 irreducible k-points): 7 s on 4 vCPUs (AMD EPYC).", "BoltzTraP2, band interpolation and search for valleys (14 atoms, 17 bands, 165 irreducible k-points): 2 s on 4 vCPUs (AMD EPYC).", "Together these used 14 vCPU-minutes."]}}